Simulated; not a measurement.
{"formula": "RbCr3O8", "space_group": "C2/m", "property": "electronic permittivity and Born charges", "method": {"name": "HSE06 perturbation theory, with the ions held, on the structure from r²SCAN+U (U = 1 eV on Cr), in its magnetic order and averaged over that order's domains", "program": "dft", "known_error": "In our tests of HSE06 on 15 magnetic insulators, beside four in which it gave no value or didn't finish, the electronic permittivity was typically 6% from the measured one, and no crystal's mean error was much over 10%, except in two compounds of Eu, whose values were 20 and 51% too high."}, "notes": ["The indices and the reflectance, at normal incidence, hold well below the gap and above the vibrations, and the polarisability is by Clausius and Mossotti's relation. A single permittivity is a mean over directions, and the single index and the reflectance follow from the mean electronic permittivity. The principal indices are listed lowest first, and the birefringence is their spread.", "Tensors have x along a and y in the plane of a and b, and a Born tensor is that of the atom at its site's listed position, with a row for each direction of the field. An element's sites are numbered in the structure's order.", "The structure's stability wasn't tested in HSE06.", "The remaining notes are on the crystal's structure and ground state.", "In our tests on oxides, the gap in r²SCAN with a U missed measured ones by 0.5 eV on average, and was about as often too wide as too narrow.", "r²SCAN+U can choose the wrong magnetic order, or give one to a crystal that really has none."], "structure": {"cell": {"a": 8.614, "b": 5.451, "c": 8.017, "beta": 95.83}, "sites": [["Rb", "2a", 0, 0, 0], ["Cr", "2c", 0, 0, 0.5], ["Cr", "4i", 0.3754, 0, 0.6953], ["O", "4i", 0.2248, 0, 0.5534], ["O", "4i", 0.323, 0, 0.8809], ["O", "8j", 0.0176, 0.2496, 0.3273]], "relaxed_in": "r²SCAN+U (U = 1 eV on Cr)", "starting_structure": "a calculated one from the Materials Project"}, "values": {"electronic_permittivity": 3.54, "refractive_index": 1.88, "principal_refractive_indices": [1.749, 1.906, 1.986], "birefringence": 0.237, "reflectance_below_the_gap": 0.094, "electronic_polarisability_Å3_per_formula_unit": 20.5, "electronic_permittivity_tensor": [[3.63, 0, 0.03], [0, 3.94, 0], [0.03, 0, 3.06]], "born_charges_e": [{"site": "Rb", "mean": 1.36, "tensor": [[1.1, 0, 0.16], [0, 1.28, 0], [-0.11, 0, 1.7]]}, {"site": "Cr1", "mean": 4.1, "tensor": [[4.41, 0, -1.4], [0, 5.25, 0], [0.62, 0, 2.65]]}, {"site": "Cr2", "mean": 3.79, "tensor": [[3.85, 0, 0.52], [0, 4.39, 0], [-0.24, 0, 3.14]]}, {"site": "O1", "mean": -1.57, "tensor": [[-2.98, 0, -1.6], [0, -0.53, 0], [-1.22, 0, -1.21]]}, {"site": "O2", "mean": -1.21, "tensor": [[-0.71, 0, 0.55], [0, -0.51, 0], [0.79, 0, -2.41]]}, {"site": "O3", "mean": -1.87, "tensor": [[-1.45, -1.51, 0.57], [-1.5, -3.31, 0.87], [0.21, 0.55, -0.85]]}]}, "ground_state": {"method": "r²SCAN+U", "program": "dft", "energy_above_hull_meV_per_atom": 0, "magnetic_order": "antiferromagnetic"}, "run_times": {"this_property": ["HSE06 single point (24 atoms, 12 k-points, spin-polarised): 25 s on 16 vCPUs (AMD EPYC).", "HSE06 DFPT permittivity and Born charges with their ground state (24 atoms, 12 k-points, further k-points of its own for the field's response, spin-polarised): 3.7 min on 32 vCPUs (AMD EPYC).", "Together these used 2.1 vCPU-hours."]}}